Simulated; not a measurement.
{"subject": "a clean grain boundary", "material": "Nb (bcc)", "boundary": "Σ15 (5-12)[11-2] symmetric tilt boundary", "method": "Plane-wave PAW DFT in our DFT code, at 0 K, without vibrations or spin–orbit coupling. The cell is a periodic bicrystal of 40 atoms, with two equivalent boundaries about 12 Å apart. r²SCAN relaxed its atoms (to 0.01 eV/Å, from a shaken start in place of the program's test for saddles) and its third vector, with the other two held at r²SCAN's bulk lattice. The boundary's energy is the bicrystal's excess over the perfect crystal, on the same k-points in the plane. The work of separation is the energy to part one boundary into two faces in the same repeat, so it has no plastic work and no larger reconstruction. The faces are as the cut leaves them, and may keep part of the boundary. r²SCAN relaxed the faces on a coarser mesh, and their energy is on the bicrystal's. The values in PBEsol and RPBE are single points on r²SCAN's structures, scaled evenly to each method's own bulk volume. The bicrystal's mesh has 120 k-points, a Gaussian smearing of 0.15 eV is extrapolated to none, and the smooth cutoff's middle is 450 eV in r²SCAN, 450 eV in PBEsol and 450 eV in RPBE. The search for lower electronic states was on for these energies.", "search": "Potentials only proposed the structures. 1,341 trials, many with annealing, varied the grains' slide and the boundary's number of atoms, in repeats of up to 3 coincidence cells. Most ran on the learned potential NEP89, and the learned potential PET-MAD ranked the best. The first two searches, which were independent, ended on the same energy. r²SCAN relaxed 4 candidates, and this is the lowest that ended soundly, or the simplest within 0.003 J/m² plus 0.7% of it. The cut is the weakest that the potential found among 22 flat and wavy ones.", "lab_check": "This sort missed its lab check, of clean boundaries in metals. The median of three of our higher-energy boundaries stood for a polycrystal. The energies were measured hot, and ours are at 0 K. Works of separation are unchecked.", "our_tests": "These are of samples from all our crystals. Of 62 boundaries searched again, about three times as long and from other seeds, 4 fell by 3 to 5% in energy and no other by over 1%. In 30, grains 1.7 times as thick changed the energy by 1.3% on average (at most 6.5%), and the excess volume by 0.03 Å (10% of its mean). Relaxing 13 again, with no symmetry and the program's own tolerances and test for saddles, left 12 within 0.5%, while one grain of the other transformed. On six, VASP's r²SCAN was within 3% of our DFT code's in the work of separation, and in the energy within 4%, or 0.003 J/m² for a twin of 0.02.", "geometry": {"relation": "The upper grain is the lower one turned by 180° about the boundary's normal.", "disorientation_deg": 48.2, "lower_grain's_directions": {"x": "[11-2]", "y": "[021]"}, "r²SCAN_lattice_constants_A": [3.303, 3.303, 3.303], "in_series": ["symmetric tilt about [11-2], at 78.5° (the tilt angle, which is 0° on (1-10))"]}, "boundary_energy_J_m2": {"r²SCAN": 1.251, "PBEsol": 1.32, "RPBE": 1.192}, "work_of_separation_J_m2": {"r²SCAN": 3.77, "PBEsol": 3.98, "RPBE": 3.21}, "agreement": "The methods agree on the sign of the boundary's energy, and span 10% of r²SCAN's value. The methods agree on the sign of the work of separation, and span 20% of r²SCAN's value.", "r²SCAN_plain_faces": {"about": "r²SCAN relaxed the perfect crystal's slab, 14 Å thick or more and in its smallest repeat, at the flat cut on this plane that the potential found weakest. Where the grains' planes differ, it's the mean of their two slabs. The work to those faces is the work of that cleaving less the boundary's energy.", "work_of_cleaving_the_perfect_crystal_J_m2": 5.01, "work_of_separation_to_those_faces_J_m2": 3.76}, "r²SCAN_form": {"about": "A bond joins atoms within 3.99 Å. An atom is disturbed if its nearest shells, of twelve or more atoms, lie, as a root mean square, over a tenth of the shortest bond from their places in either grain. A hole's radius is the distance from its middle to the nearest nucleus. Counts are for one boundary.", "excess_volume_A3_per_A2": 0.19, "repeat_in_coincidence_cells": 1, "repeat's_area_A2": 29.9, "the_boundary's_plane_is": "a glide plane", "disturbed_atoms_per_nm2": 26.8, "net_bonds_missing_per_nm2": 6.7, "bonds_cut_in_separation_per_nm2": 53.5, "shortest_distances_A": {"bicrystal": {"Nb–Nb": 2.53}, "bulk": {"Nb–Nb": 2.86}}, "roomiest_hole's_radius_A": {"bicrystal": 2.12, "bulk": 1.85}}, "r²SCAN_sites": {"about": "The 7 most disturbed of the boundary's unlike sites, and then the bulk's.", "columns": ["element", "height_over_the_boundary_A", "in_each_repeat", "bonds", "shortest_bond_A", "mean_bond_A", "voronoi_volume_A3", "bader_charge_e"], "rows": [["Nb", 0.6, 2, 13, 2.53, 3.04, 18.1, -0.11], ["Nb", 0.74, 2, 15, 2.84, 3.2, 20.5, 0.14], ["Nb", 1.78, 2, 13, 2.53, 3.04, 17.7, -0.15], ["Nb", 2.13, 2, 14, 2.73, 3.08, 18.6, 0.03], ["Nb", 2.86, 2, 13, 2.76, 3.02, 18.0, -0.05], ["Nb", 3.4, 2, 14, 2.81, 3.05, 18.3, 0.07], ["Nb", 3.99, 2, 14, 2.71, 3.05, 17.8, 0.02], ["Nb", "bulk", null, 14, 2.86, 3.05, 18.0, 0.0]]}, "r²SCAN_other_forms": [{"repeat_in_coincidence_cells": 2, "boundary_energy_J_m2": 1.264, "excess_volume_A3_per_A2": 0.21}, {"repeat_in_coincidence_cells": 1, "boundary_energy_J_m2": 1.303, "excess_volume_A3_per_A2": 0.18}], "r²SCAN_structure": {"about": "The relaxed bicrystal, in Cartesian Å. One boundary lies at z = 12.26, and the other at about 0.", "cell": [[4.046, -3.693, 0.0], [4.046, 3.693, 0.0], [0.0, 0.0, 24.513]], "atoms": ["Nb 3.82 -0.56 0.60", "Nb 6.57 0.31 0.74", "Nb 1.06 0.85 1.78", "Nb 3.72 1.69 2.13", "Nb 2.37 -1.33 2.86", "Nb 5.06 -0.50 3.40", "Nb 7.74 0.18 3.99", "Nb 2.37 0.93 4.63", "Nb 5.06 1.66 5.21", "Nb 3.71 -1.29 5.86", "Nb 6.41 -0.56 6.40", "Nb 1.01 0.19 7.05", "Nb 3.70 0.92 7.63", "Nb 2.38 -2.03 8.26", "Nb 5.05 -1.34 8.85", "Nb 3.69 3.18 9.39", "Nb 2.35 0.15 10.13", "Nb 5.01 1.00 10.47", "Nb 3.54 -2.15 11.52", "Nb 6.29 -1.28 11.66", "Nb 4.27 0.56 12.86", "Nb 1.52 -0.31 13.00", "Nb 7.03 -0.85 14.04", "Nb 4.37 -1.69 14.39", "Nb 5.72 1.33 15.12", "Nb 3.03 0.50 15.66", "Nb 0.36 -0.18 16.25", "Nb 5.72 -0.93 16.89", "Nb 3.03 -1.66 17.47", "Nb 4.38 1.29 18.11", "Nb 1.69 0.56 18.66", "Nb 7.08 -0.19 19.30", "Nb 4.39 -0.92 19.88", "Nb 5.71 2.03 20.52", "Nb 3.04 1.34 21.11", "Nb 4.40 -3.18 21.65", "Nb 5.75 -0.15 22.38", "Nb 3.09 -1.00 22.73", "Nb 4.55 2.15 23.77", "Nb 1.80 1.28 23.91"]}, "run_times": ["search for the boundary's low forms, on the learned potential NEP89 (in LAMMPS) and the learned potential PET-MAD, 2 runs: 386 to 434 s each on 16 vCPUs (AMD EPYC).", "r²SCAN relaxation of the bulk, in our DFT code (1 atoms): 16 s on 16 vCPUs (AMD EPYC).", "r²SCAN relaxation of one form of the boundary, with single points of it and of the perfect crystal, in our DFT code, 4 runs (40 to 84 atoms): 308 to 730 s each on 16 vCPUs (AMD EPYC 9755, Intel Xeon).", "r²SCAN single points of the bicrystal and the perfect crystal, in our DFT code, 3 runs (40 to 84 atoms): 246 to 2,259 s each on 16 vCPUs (AMD EPYC, Intel Xeon).", "search for the weakest cut, on the learned potential PET-MAD (40 atoms): 33 s on 16 vCPUs (AMD EPYC).", "r²SCAN relaxation and single point of the cleaved cell, in our DFT code, 2 runs (24 to 40 atoms): 171 to 540 s each on 16 vCPUs (AMD EPYC).", "PBEsol relaxation of the bulk, in our DFT code (1 atoms): 12 s on 16 vCPUs (AMD EPYC).", "PBEsol single points of the bicrystal and the perfect crystal, in our DFT code (40 atoms): 288 s on 16 vCPUs (AMD EPYC).", "PBEsol single point of the cleaved cell, in our DFT code (40 atoms): 273 s on 16 vCPUs (AMD EPYC).", "RPBE relaxation of the bulk, in our DFT code (1 atoms): 12 s on 16 vCPUs (AMD EPYC).", "RPBE single points of the bicrystal and the perfect crystal, in our DFT code (40 atoms): 214 s on 16 vCPUs (Intel Xeon 6975P-C).", "RPBE single point of the cleaved cell, in our DFT code (40 atoms): 179 s on 16 vCPUs (AMD EPYC).", "search for the perfect crystal's weakest flat cut, on the learned potential PET-MAD (24 atoms): 33 s on 8 vCPUs (AMD EPYC)."]}